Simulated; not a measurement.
{"formula": "ScIrCl6", "space_group": "C2", "property": "Bader charges", "method": {"name": "r²SCAN+rVV10, with Bader's analysis of the density", "program": "our DFT code", "known_error": "In our tests on over 100 crystals, our DFT code's and VASP's mean charges of an element differed by 0.01 e in the median, and by about 0.3 e at most, in perchlorates, where our DFT code's match a calculation with all the electrons."}, "notes": ["A Bader charge is not an oxidation state: in a salt it's usually smaller, and in an alloy it also counts how the atoms share the space.", "Our own script averages the atoms' charges, and gives any maximum of the density on a bond between two like atoms of a non-metal or metalloid to those atoms.", "The values leave out spin–orbit coupling.", "The remaining notes are on the crystal's structure and ground state.", "In our tests on compounds of Rh, Ir, Pd, Pt or Au with oxygen or a halogen, the gap in r²SCAN+rVV10 was typically 30 to 50% narrower than HSE06's, which may itself be too wide.", "With spin–orbit coupling a gap in r²SCAN+rVV10 is usually too narrow, so it needn't be nearer the real one than the gap without."], "values": {"mean_charges_e": {"Sc": 2.01, "Ir": 1.03, "Cl": -0.51}, "mean_basin_volumes_Å3": {"Sc": 9.5, "Ir": 14.8, "Cl": 27.0}}, "structure": {"cell": {"a": 6.063, "b": 10.476, "c": 6.187, "beta": 108.59}, "sites": [["Sc", "2a", 0, 0, 0], ["Ir", "2a", 0, 0.3328, 0], ["Cl", "4c", 0.2311, 0.1746, 0.2396], ["Cl", "4c", 0.2387, 0.3346, 0.7642], ["Cl", "4c", 0.237, 0.4896, 0.2375]], "relaxed_in": "r²SCAN+rVV10", "starting_structure": "a calculated one from the Open Quantum Materials Database"}, "ground_state": {"method": "r²SCAN+rVV10", "program": "our DFT code", "energy_above_hull_meV_per_atom": 18, "magnetic_order": "none"}, "run_times": {"this_property": ["Our DFT code, r²SCAN+rVV10 single point with Bader charges (8 atoms, 6×6×6 k-mesh): 39 s on 4 vCPUs (Intel Xeon)."]}}